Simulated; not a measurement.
{"formula": "ScNiP", "space_group": "Pnma", "property": "surface energy and work function", "of": {"face": "(2 1 0)", "termination": "P, with Sc at 0.18 Å beneath it as cut"}, "method": {"name": "r²SCAN on a slab", "program": "dft", "known_error": "In our r²SCAN tests, work functions were 0.2 eV too low on average and up to 0.7 (37 faces of 16 crystals), and five elements' mean surface energies within 21% of measurement; compounds' are untested."}, "notes": ["The slab has no spin, so any moment that Ni would take up at the face is left out.", "The surface stress is rough: in our test on one face of a metal, it went from 0.8 to 1.9 N/m with the mesh and the thickness.", "The slab is bare and stoichiometric. A learned potential (PET-OMat) chose its cut and starting positions, from which r²SCAN relaxed it. A reconstruction may have been missed, and no other thickness was tried."], "caution": "The crystal's structure or ground state is in some doubt; see the notes after the results.", "values": {"surface_energy_J_per_m2": 1.4, "work_function_eV": 3.77, "tensile_surface_stress_averaged_over_directions_N_per_m": 1.3, "outer_atoms_move_out_from_slab_middle_A": {"P": -0.01}}, "structure": {"cell": {"a": 6.327, "b": 3.73, "c": 7.034}, "sites": [["Sc", "4c", 0.0198, 0.25, 0.1858], ["Ni", "4c", 0.1401, 0.25, 0.5608], ["P", "4c", 0.2668, 0.25, 0.8826]], "relaxed_in": "r²SCAN", "starting_structure": "a calculated one from the Materials Project", "slab": {"atoms": 60, "thickness_A": 12.1, "surface_cell": {"a": 7.03, "b": 9.78, "gamma": 90.0}}}, "ground_state": {"method": "r²SCAN", "program": "dft", "energy_above_hull_meV_per_atom": 0, "magnetic_order": "none"}, "notes_on_the_results": {"notes": ["The cut breaks 17.4 Sc–Ni (2.77 to 2.98 Å), 11.6 Ni–P (2.32 to 2.40 Å), 11.6 Sc–P (2.65 to 2.69 Å), 8.7 Sc–Sc (3.22 to 3.29 Å) and 2.9 Ni–Ni (2.71 Å) bonds per nm², for the two new faces together.", "The remaining notes are on the crystal's structure and ground state.", "The ground state's bands, in r²SCAN, touch or overlap only slightly, and that functional can close a real gap."]}, "run_times": {"this_property": ["The learned potential PET-OMat, first guess at the structure, which DFT may not use (12 atoms): 7 s on 4 vCPUs (Intel Xeon).", "The learned potential PET-OMat, screening and relaxations of candidate slabs, 3 runs (at most 112 atoms): from 29 s (1 face) to 2.3 min (13 faces) on 16 vCPUs, summing to 4.1 min.", "r²SCAN relaxation in a fixed cell, 3 runs (cell with vacuum, 5 steps): from 25 s (24 atoms, 60 k-points) to 96 s (60 atoms, 24 k-points) on 16 vCPUs (AMD EPYC), summing to 2.6 min.", "r²SCAN single point, 6 runs: from 18 s (12 atoms, 1,350 k-points) to 90 s (60 atoms, 48 k-points, cell with vacuum) on 16 vCPUs (AMD EPYC), summing to 3.7 min.", "Together these used 2.8 vCPU-hours.", "These runs were for 3 cuts of its faces together."]}}